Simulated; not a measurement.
{"formula": "Cu3Pd3S8", "space_group": "R-3m", "property": "orbital make-up of the electronic states", "method": {"name": "r²SCAN, with Löwdin's projections of the states", "program": "our DFT code", "known_error": "In our tests on 61 crystals, our DFT code and VASP agreed within 0.05 eV on a centre and 1 point on a share nine times in ten, but another choice of orbitals often changes a share by 10 to 60% of itself, and typically moves a centre by 0.1 eV, or by 0.3 for an early metal's d and 0.7 for a metal's p."}, "notes": ["Our DFT code projects the states on free atoms' orbitals, made orthogonal by Löwdin's method, and our own script averages over energy, so counts and shares are approximate.", "A shell's centre is the mean energy of the middle 80% of its filled states, over all its element's atoms, and its marks are the means around their 10% and 90% points. Its count includes its share of the bonds, so a formally empty shell has one too.", "Energies are from the Fermi level, and states are counted down to −12 eV, or −17 for S 3p. A shell may have gaps between its marks, so its centre is a mean and needn't be a level. Weight in a distant band can pull a mark far out, and the centre too.", "Densities of states are of both spins, and are converged to about 5%, except beside narrow peaks and in dips. Those at the Fermi level are averaged over about 0.1 eV, so beside a steep edge they take in its tail.", "The rest of the states lies in shells that aren't named, such as most elements' outer s, or in no orbital, as between the atoms. Most metals' empty p shells aren't projected on, so their neighbours' counts and shares take in part of that weight.", "The remaining notes are on the crystal's structure and ground state.", "r²SCAN can give a metal moments that are too large, or that the real one lacks, and can choose the wrong order."], "caution": "The crystal's structure or ground state is in some doubt; see the notes after the results.", "values": {"filled_shells": {"Cu 3d": {"electrons_per_atom": 9.5, "centre_eV": -2.96, "lower_mark_eV": -4.7, "upper_mark_eV": -1.5}, "Pd 4d": {"electrons_per_atom": 8.6, "centre_eV": -4.44, "lower_mark_eV": -6.3, "upper_mark_eV": -2.4}, "S 3p": {"electrons_per_atom": 4.6, "centre_eV": -3.96, "lower_mark_eV": -6.4, "upper_mark_eV": -1.0}}, "states_at_the_fermi_level_per_eV_per_atom": 0.42, "mean_states_per_eV_per_atom_in_ranges_from_the_fermi_level": {"−1.5 to 0 eV": 0.46, "−0.3 to 0 eV": 0.32, "0 to 0.3 eV": 0.61, "0 to 1.5 eV": 0.61}, "shares_at_the_fermi_level_percent": {"S 3p": 53, "Pd 4d": 21, "Cu 3d": 17, "the rest": 9}, "states_at_the_fermi_level_per_eV_per_atom_of_its_element": {"Cu 3d": 0.33, "Pd 4d": 0.41, "S 3p": 0.39}}, "structure": {"cell": {"a": 7.041, "c": 16.916}, "sites": [["Cu", "3a", 0, 0, 0], ["Cu", "6c", 0, 0, 0.381], ["Pd", "9d", 0.5, 0, 0.5], ["S", "6c", 0, 0, 0.2436], ["S", "18h", 0.1558, 0.8442, 0.0856]], "relaxed_in": "r²SCAN", "starting_structure": "a calculated one from the Alexandria database"}, "ground_state": {"method": "r²SCAN", "program": "our DFT code", "energy_above_hull_meV_per_atom": 54, "magnetic_order": "antiferromagnetic"}, "notes_on_the_results": {"notes": ["Within 1.5 eV of the Fermi level the density of states, per eV and atom and averaged over about 0.1 eV, is highest (0.75) at +1.25 eV. It stays above half of that from −0.08 to +1.43 eV. Within 1.5 eV of the Fermi level it is lowest (0.22) at the upper end of that range.", "The remaining notes are on the crystal's structure and ground state.", "In its magnetic order, a distortion strains the crystal by up to 0.4% and shifts atoms by up to 0.02 Å, which is averaged out in the structure that is given."]}, "run_times": {"this_property": ["Our DFT code, r²SCAN single point with density of states (28 atoms, 6×6×6 k-mesh, 12×12×12 k-mesh for the density of states, spin-polarised): 3.9 min on 16 vCPUs (AMD EPYC)."]}}